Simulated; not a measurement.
{"formula": "AgAu4Bi", "space_group": "P6/mmm", "property": "Bader charges", "method": {"name": "r²SCAN, with Bader's analysis of the density", "program": "our DFT code", "known_error": "In our tests on over 100 crystals, our DFT code's and VASP's mean charges of an element differed by 0.01 e in the median, and by about 0.3 e at most, in perchlorates, where our DFT code's match a calculation with all the electrons."}, "notes": ["A Bader charge is not an oxidation state: in a salt it's usually smaller, and in an alloy it also counts how the atoms share the space.", "Our own script averages the atoms' charges, and gives any maximum of the density on a bond between two like atoms of a non-metal or metalloid to those atoms.", "Electrons between the atoms, as in an electride, count as an atom's unless the density has a maximum there.", "The values leave out spin–orbit coupling."], "structure": {"cell": {"a": 4.801, "c": 5.947}, "sites": [["Ag", "1a", 0, 0, 0], ["Au", "4h", "1/3", "2/3", 0.2374], ["Bi", "1b", 0, 0, 0.5]], "relaxed_in": "r²SCAN", "starting_structure": "a calculated one from the Alexandria database"}, "values": {"mean_charges_e": {"Ag": 0.25, "Au": -0.25, "Bi": 0.73}, "mean_basin_volumes_Å3": {"Ag": 16.9, "Au": 20.2, "Bi": 21.1}}, "ground_state": {"method": "r²SCAN", "program": "our DFT code", "energy_above_hull_meV_per_atom": 109, "magnetic_order": "none"}, "run_times": {"this_property": ["Our DFT code, r²SCAN single point with Bader charges (6 atoms, 1,089 k-points): 9 s on 4 vCPUs (AMD EPYC)."]}}